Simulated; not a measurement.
{"formula": "SrScGa4", "space_group": "P6/mmm", "property": "plasma frequency and Fermi velocity", "method": {"name": "r²SCAN", "program": "The DFT code and BoltzTraP2 26.3.1", "known_error": "In our tests on 28 metals, its plasma frequencies missed the measured ones by 13% in the median and were mostly too high, most of all in the magnets Fe and FeSn, at 1.7 and 2.6 times the measured."}, "notes": ["BoltzTraP2 interpolated the bands from 312 irreducible k-points. The sums over the Fermi surface are at 300 K, without spin–orbit coupling. The plasma frequency is Drude's, unscreened. All electrons are taken to have one mean free path λ, which isn't calculated. Correlations that make electrons heavier are left out."], "values": {"plasma_frequency_eV": 3.47, "rms_fermi_velocity_1e5_m_per_s": 5.9, "resistivity_times_mean_free_path_1e-16_ohm_m2": 25.7, "lowest_plasma_frequency_eV": 1.46, "highest_plasma_frequency_eV": 4.13, "resistivity_times_mean_free_path_along_best_axis_1e-16_ohm_m2": 18.6, "resistivity_times_mean_free_path_along_worst_axis_1e-16_ohm_m2": 106}, "structure": {"cell": {"a": 4.192, "c": 8.619}, "sites": [["Sr", "1a", 0, 0, 0], ["Sc", "1b", 0, 0, 0.5], ["Ga", "4h", "1/3", "2/3", 0.2865]], "relaxed_in": "r²SCAN", "starting_structure": "a calculated one from the Alexandria database"}, "ground_state": {"method": "r²SCAN", "program": "dft", "energy_above_hull_meV_per_atom": 27, "magnetic_order": "none"}, "notes_on_the_results": {"notes": ["The plasma frequency is 4.13 eV in the ab plane and 1.46 along c, with a root mean square of 3.47. On their own k-mesh, these sums have 0.29 states per eV and atom at the Fermi level.", "The resistivity times λ is 18.6 × 10⁻¹⁶ Ω m² in the ab plane and 106 along c, with a harmonic mean of 25.7."]}, "run_times": {"this_property": ["r²SCAN single point with band energies, 2 runs (6 atoms, 500 k-points): 29 s (bands at 64 k-points) and 33 s (bands at 150 k-points) on 4 vCPUs (Intel Xeon).", "r²SCAN single point with band energies, 3 runs (6 atoms, 500 k-points): from 10 s to 18 s (both of those: bands at 320 k-points) on 16 vCPUs (Intel Xeon), summing to 39 s.", "BoltzTraP2, band interpolation and Boltzmann transport, 3 runs (6 atoms, 5 bands): from 6 s (64 irreducible k-points) to 7 s (312 irreducible k-points) on 4 vCPUs (Intel Xeon), summing to 19 s.", "Together these used 16 vCPU-minutes."]}}